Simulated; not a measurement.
{"formula": "Cs2ScInI6", "space_group": "Fm-3m", "property": "Bader charges", "method": {"name": "r²SCAN+rVV10, with Bader's analysis of the density", "program": "our DFT code", "known_error": "In our tests on over 100 crystals, our DFT code's and VASP's mean charges of an element differed by 0.01 e in the median, and by about 0.3 e at most, in perchlorates, where our DFT code's match a calculation with all the electrons."}, "notes": ["A Bader charge is not an oxidation state: in a salt it's usually smaller, and in an alloy it also counts how the atoms share the space.", "Our own script averages the atoms' charges, and gives any maximum of the density on a bond between two like atoms of a non-metal or metalloid to those atoms.", "The values leave out spin–orbit coupling.", "The remaining notes are on the crystal's structure and ground state.", "The gap of a halide in r²SCAN+rVV10 is typically 25 to 35% too narrow, by our tests."], "values": {"mean_charges_e": {"Cs": 0.87, "Sc": 1.79, "In": 0.67, "I": -0.7}, "mean_basin_volumes_Å3": {"Cs": 45.5, "Sc": 11.3, "In": 26.9, "I": 53.6}}, "structure": {"cell": {"a": 12.206}, "sites": [["Cs", "8c", 0.25, 0.25, 0.25], ["Sc", "4a", 0, 0, 0], ["In", "4b", 0.5, 0.5, 0.5], ["I", "24e", 0.2355, 0, 0]], "relaxed_in": "r²SCAN+rVV10", "starting_structure": "a calculated one from the Materials Project"}, "ground_state": {"method": "r²SCAN+rVV10", "program": "our DFT code", "energy_above_hull_meV_per_atom": 46, "magnetic_order": "none"}, "run_times": {"this_property": ["Our DFT code, r²SCAN+rVV10 single point with Bader charges (10 atoms, 5×5×5 k-mesh): 50 s on 4 vCPUs (Intel Xeon)."]}}